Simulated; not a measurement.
{"material": "amorphous La₀.₇Ga₀.₃O₁.₅ on 4H-SiC", "family": "amorphous insulators on GaN and silicon carbide", "design": {"channel": "4H-SiC", "host": "La", "guest": "Ga", "share": 0.3, "nitrogen": 0}, "what": "one periodic stack of amorphous La₀.₇Ga₀.₃O₁.₅ and 4H-SiC(0001), with two interfaces", "formula": "Ga11La25C120H24O66Si120", "method": "Quenched from the melt with the learned potential PET-MAD, and partly relaxed in r²SCAN with the channel's inner planes held. The barriers use this stack's line-up, HSE06 edges for the channel, and dielectric-dependent PBE0 edges for the vibrating glass. The channel is two mirrored halves, whose backs are capped with hydrogen and face each other across a gap.", "check_against_measurements": {"summary": "Barriers for holes were compared with 18 photoemission values from three groups, mostly of simple oxides on GaN. A change of insulator within one group's values was 0.63 eV off, against 1.03 eV for predicting no change, but among the metal oxides alone it was hardly better than predicting no change. Barriers for electrons failed the same check (1.6 eV off, no better than no change), and oxynitrides, the interface's own dipole and the other properties are unchecked.", "properties": {"barrier for holes": {"bar": "missed, with an error in a change of 0.63 eV, where 0.5 was allowed and predicting no change gives 1.03", "least_change_taken_as_resolved": "0.65 eV"}}, "failed": {"barrier for electrons": "an error in a change of 1.63 eV, against a bar of 0.50 and 1.60 for predicting no change"}}, "known_limit": "Against 12 measured cases on GaN and SiC, ten of this method's conduction edges were within about 0.8 eV, as often high as low. MgO's was about 3 eV too low, and that of an oxide of Al and Ti 1.5 eV too high. So a change in the barrier for electrons between insulators was no better than predicting none.", "caveats": ["By our own rule, a cell is partly crystallised if its cations' strongest Bragg peak is over half a perfect crystal's. Glassy ones have 0.15 to 0.4 of it, and some lie between.", "The hybrid's gaps of these glasses can miss those of real films by about 2 eV either way. Silica's is 9.9 eV against a measured 8.9 (Afanas'ev and Stesmans, 2000), and MgO's barriers on GaN are 2.3 eV for holes and 0.1 for electrons, against a measured 1.2 and 2.8 (Supardan and colleagues, 2019)."], "quench_ps": 13.8, "partly_crystallised": false, "strongest_bragg_peak_of_the_cations": 0.324, "barriers_ev": {"electrons": 0.681, "holes": 1.487}, "r2scan_gap_at_one_k_point_ev": 1.409, "largest_force_left_ev_angstrom": 0.075, "structure_from_learned_potential": {"lattice_angstrom": [[9.228, 5.328, 0.0], [-9.228, 5.328, 0.0], [0.0, 0.0, 45.646]], "sites_fractional": [["Si", 0.0015, 0.5033, 0.5999], ["Si", 0.1648, 0.8348, 0.6006], ["Si", 0.0008, 0.0007, 0.6011], ["Si", 0.1667, 0.3365, 0.6034], ["Si", 0.334, 0.6725, 0.6008], ["Si", 0.3361, 0.168, 0.6031], ["Si", 0.4973, 0.5015, 0.6009], ["Si", 0.6667, 0.8333, 0.597], ["Si", 0.5041, 0.0037, 0.6001], ["Si", 0.6713, 0.333, 0.6003], ["Si", 0.8364, 0.6695, 0.6012], ["Si", 0.8302, 0.1607, 0.5998], ["C", 0.1669, 0.6693, 0.5863], ["C", 0.3337, 0.0015, 0.5875], ["C", 0.1691, 0.1697, 0.5884], ["C", 0.3313, 0.5023, 0.5873], ["C", 0.5008, 0.8355, 0.5858], ["C", 0.5016, 0.3343, 0.5878], ["C", 0.6673, 0.665, 0.5867], ["C", 0.8355, 0.9993, 0.5854], ["C", 0.6687, 0.1676, 0.5855], ["C", 0.8348, 0.5025, 0.5865], ["C", 0.0, 0.8352, 0.5863], ["C", 0.9992, 0.3331, 0.5878], ["Si", 0.1667, 0.6671, 0.5452], ["Si", 0.333, 0.0006, 0.5458], ["Si", 0.1675, 0.1675, 0.5463], ["Si", 0.3323, 0.4999, 0.5458], ["Si", 0.5001, 0.8335, 0.5448], ["Si", 0.4998, 0.3331, 0.546], ["Si", 0.6669, 0.6663, 0.5452], ["Si", 0.8336, 0.9997, 0.5446], ["Si", 0.667, 0.167, 0.5449], ["Si", 0.8335, 0.5005, 0.5453], ["Si", 0.0001, 0.8337, 0.5453], ["Si", 0.0002, 0.3334, 0.5459], ["C", 0.1667, 0.5, 0.5315], ["C", 0.3333, 0.8333, 0.5315], ["C", 0.1667, 1.0, 0.5315], ["C", 0.3333, 0.3333, 0.5315], ["C", 0.5, 0.6667, 0.5315], ["C", 0.5, 0.1667, 0.5315], ["C", 0.6667, 0.5, 0.5315], ["C", 0.8333, 0.8333, 0.5315], ["C", 0.6667, 1.0, 0.5315], ["C", 0.8333, 0.3333, 0.5315], ["C", 0.0, 0.6667, 0.5315], ["C", 0.0, 0.1667, 0.5315], ["Si", 0.1667, 0.5, 0.49], ["Si", 0.3333, 0.8333, 0.49], ["Si", 0.1667, 1.0, 0.49], ["Si", 0.3333, 0.3333, 0.49], ["Si", 0.5, 0.6667, 0.49], ["Si", 0.5, 0.1667, 0.49], ["Si", 0.6667, 0.5, 0.49], ["Si", 0.8333, 0.8333, 0.49], ["Si", 0.6667, 1.0, 0.49], ["Si", 0.8333, 0.3333, 0.49], ["Si", 0.0, 0.6667, 0.49], ["Si", 0.0, 0.1667, 0.49], ["C", 0.1667, 0.6667, 0.4762], ["C", 0.3333, 0.0, 0.4762], ["C", 0.1667, 0.1667, 0.4762], ["C", 0.3333, 0.5, 0.4762], ["C", 0.5, 0.8333, 0.4762], ["C", 0.5, 0.3333, 0.4762], ["C", 0.6667, 0.6667, 0.4762], ["C", 0.8333, 0.0, 0.4762], ["C", 0.6667, 0.1667, 0.4762], ["C", 0.8333, 0.5, 0.4762], ["C", 0.0, 0.8333, 0.4762], ["C", 0.0, 0.3333, 0.4762], ["Si", 0.1667, 0.6667, 0.4349], ["Si", 0.3333, 0.0, 0.4349], ["Si", 0.1667, 0.1667, 0.4349], ["Si", 0.3333, 0.5, 0.4349], ["Si", 0.5, 0.8333, 0.4349], ["Si", 0.5, 0.3333, 0.4349], ["Si", 0.6667, 0.6667, 0.4349], ["Si", 0.8333, 0.0, 0.4349], ["Si", 0.6667, 0.1667, 0.4349], ["Si", 0.8333, 0.5, 0.4349], ["Si", 0.0, 0.8333, 0.4349], ["Si", 0.0, 0.3333, 0.4349], ["C", 1.0, 0.5, 0.4212], ["C", 0.1667, 0.8333, 0.4212], ["C", 0.0, 0.0, 0.4212], ["C", 0.1667, 0.3333, 0.4212], ["C", 0.3333, 0.6667, 0.4212], ["C", 0.3333, 0.1667, 0.4212], ["C", 0.5, 0.5, 0.4212], ["C", 0.6667, 0.8333, 0.4212], ["C", 0.5, 1.0, 0.4212], ["C", 0.6667, 0.3333, 0.4212], ["C", 0.8333, 0.6667, 0.4212], ["C", 0.8333, 0.1667, 0.4212], ["Si", 1.0, 0.5, 0.3797], ["Si", 0.1667, 0.8333, 0.3797], ["Si", 0.0, 0.0, 0.3797], ["Si", 0.1667, 0.3333, 0.3797], ["Si", 0.3333, 0.6667, 0.3797], ["Si", 0.3333, 0.1667, 0.3797], ["Si", 0.5, 0.5, 0.3797], ["Si", 0.6667, 0.8333, 0.3797], ["Si", 0.5, 1.0, 0.3797], ["Si", 0.6667, 0.3333, 0.3797], ["Si", 0.8333, 0.6667, 0.3797], ["Si", 0.8333, 0.1667, 0.3797], ["C", 0.1667, 0.6667, 0.3659], ["C", 0.3333, 0.0, 0.3659], ["C", 0.1667, 0.1667, 0.3659], ["C", 0.3333, 0.5, 0.3659], ["C", 0.5, 0.8333, 0.3659], ["C", 0.5, 0.3333, 0.3659], ["C", 0.6667, 0.6667, 0.3659], ["C", 0.8333, 0.0, 0.3659], ["C", 0.6667, 0.1667, 0.3659], ["C", 0.8333, 0.5, 0.3659], ["C", 0.0, 0.8333, 0.3659], ["C", 0.0, 0.3333, 0.3659], ["H", 0.1667, 0.6667, 0.3425], ["H", 0.3333, 0.0, 0.3425], ["H", 0.1667, 0.1667, 0.3425], ["H", 0.3333, 0.5, 0.3425], ["H", 0.5, 0.8333, 0.3425], ["H", 0.5, 0.3333, 0.3425], ["H", 0.6667, 0.6667, 0.3425], ["H", 0.8333, 0.0, 0.3425], ["H", 0.6667, 0.1667, 0.3425], ["H", 0.8333, 0.5, 0.3425], ["H", 0.0, 0.8333, 0.3425], ["H", 0.0, 0.3333, 0.3425], ["Si", 0.9976, 0.4974, 0.9999], ["Si", 0.1617, 0.8314, 0.998], ["Si", 0.9982, 0.0035, 0.9992], ["Si", 0.1691, 0.3327, 0.0002], ["Si", 0.3313, 0.664, 0.9992], ["Si", 0.3332, 0.1647, 0.0005], ["Si", 0.5008, 0.5022, 0.0013], ["Si", 0.6661, 0.8336, 0.9984], ["Si", 0.497, 0.9969, 0.0039], ["Si", 0.6645, 0.3346, 0.0009], ["Si", 0.8309, 0.6638, 0.9993], ["Si", 0.8293, 0.1643, 0.0005], ["C", 0.1647, 0.6661, 0.0129], ["C", 0.3284, 0.9966, 0.0138], ["C", 0.1671, 0.1661, 0.014], ["C", 0.3325, 0.4999, 0.0143], ["C", 0.4984, 0.8298, 0.0138], ["C", 0.4982, 0.3329, 0.0145], ["C", 0.6672, 0.6681, 0.0136], ["C", 0.8308, 0.9992, 0.0138], ["C", 0.6644, 0.1671, 0.0146], ["C", 0.8327, 0.499, 0.0142], ["C", 0.9974, 0.8338, 0.0127], ["C", 0.0003, 0.3317, 0.0132], ["Si", 0.1662, 0.6667, 0.0546], ["Si", 0.3322, 0.9991, 0.0554], ["Si", 0.1666, 0.1666, 0.0552], ["Si", 0.333, 0.5, 0.0553], ["Si", 0.4999, 0.8326, 0.0552], ["Si", 0.4996, 0.3334, 0.0555], ["Si", 0.6672, 0.6674, 0.0549], ["Si", 0.8329, 0.9994, 0.0549], ["Si", 0.6662, 0.1666, 0.0557], ["Si", 0.8334, 0.5002, 0.0552], ["Si", 0.9995, 0.8334, 0.0544], ["Si", 0.0003, 0.3331, 0.0549], ["C", 0.1667, 0.5, 0.0688], ["C", 0.3333, 0.8333, 0.0688], ["C", 0.1667, 1.0, 0.0688], ["C", 0.3333, 0.3333, 0.0688], ["C", 0.5, 0.6667, 0.0688], ["C", 0.5, 0.1667, 0.0688], ["C", 0.6667, 0.5, 0.0688], ["C", 0.8333, 0.8333, 0.0688], ["C", 0.6667, 1.0, 0.0688], ["C", 0.8333, 0.3333, 0.0688], ["C", 0.0, 0.6667, 0.0688], ["C", 0.0, 0.1667, 0.0688], ["Si", 0.1667, 0.5, 0.1103], ["Si", 0.3333, 0.8333, 0.1103], ["Si", 0.1667, 1.0, 0.1103], ["Si", 0.3333, 0.3333, 0.1103], ["Si", 0.5, 0.6667, 0.1103], ["Si", 0.5, 0.1667, 0.1103], ["Si", 0.6667, 0.5, 0.1103], ["Si", 0.8333, 0.8333, 0.1103], ["Si", 0.6667, 1.0, 0.1103], ["Si", 0.8333, 0.3333, 0.1103], ["Si", 0.0, 0.6667, 0.1103], ["Si", 0.0, 0.1667, 0.1103], ["C", 0.1667, 0.6667, 0.1241], ["C", 0.3333, 0.0, 0.1241], ["C", 0.1667, 0.1667, 0.1241], ["C", 0.3333, 0.5, 0.1241], ["C", 0.5, 0.8333, 0.1241], ["C", 0.5, 0.3333, 0.1241], ["C", 0.6667, 0.6667, 0.1241], ["C", 0.8333, 0.0, 0.1241], ["C", 0.6667, 0.1667, 0.1241], ["C", 0.8333, 0.5, 0.1241], ["C", 0.0, 0.8333, 0.1241], ["C", 0.0, 0.3333, 0.1241], ["Si", 0.1667, 0.6667, 0.1655], ["Si", 0.3333, 0.0, 0.1655], ["Si", 0.1667, 0.1667, 0.1655], ["Si", 0.3333, 0.5, 0.1655], ["Si", 0.5, 0.8333, 0.1655], ["Si", 0.5, 0.3333, 0.1655], ["Si", 0.6667, 0.6667, 0.1655], ["Si", 0.8333, 0.0, 0.1655], ["Si", 0.6667, 0.1667, 0.1655], ["Si", 0.8333, 0.5, 0.1655], ["Si", 0.0, 0.8333, 0.1655], ["Si", 0.0, 0.3333, 0.1655], ["C", 1.0, 0.5, 0.1792], ["C", 0.1667, 0.8333, 0.1792], ["C", 0.0, 0.0, 0.1792], ["C", 0.1667, 0.3333, 0.1792], ["C", 0.3333, 0.6667, 0.1792], ["C", 0.3333, 0.1667, 0.1792], ["C", 0.5, 0.5, 0.1792], ["C", 0.6667, 0.8333, 0.1792], ["C", 0.5, 1.0, 0.1792], ["C", 0.6667, 0.3333, 0.1792], ["C", 0.8333, 0.6667, 0.1792], ["C", 0.8333, 0.1667, 0.1792], ["Si", 1.0, 0.5, 0.2206], ["Si", 0.1667, 0.8333, 0.2206], ["Si", 0.0, 0.0, 0.2206], ["Si", 0.1667, 0.3333, 0.2206], ["Si", 0.3333, 0.6667, 0.2206], ["Si", 0.3333, 0.1667, 0.2206], ["Si", 0.5, 0.5, 0.2206], ["Si", 0.6667, 0.8333, 0.2206], ["Si", 0.5, 1.0, 0.2206], ["Si", 0.6667, 0.3333, 0.2206], ["Si", 0.8333, 0.6667, 0.2206], ["Si", 0.8333, 0.1667, 0.2206], ["C", 0.1667, 0.6667, 0.2345], ["C", 0.3333, 0.0, 0.2345], ["C", 0.1667, 0.1667, 0.2345], ["C", 0.3333, 0.5, 0.2345], ["C", 0.5, 0.8333, 0.2345], ["C", 0.5, 0.3333, 0.2345], ["C", 0.6667, 0.6667, 0.2345], ["C", 0.8333, 0.0, 0.2345], ["C", 0.6667, 0.1667, 0.2345], ["C", 0.8333, 0.5, 0.2345], ["C", 0.0, 0.8333, 0.2345], ["C", 0.0, 0.3333, 0.2345], ["H", 0.1667, 0.6667, 0.2579], ["H", 0.3333, 0.0, 0.2579], ["H", 0.1667, 0.1667, 0.2579], ["H", 0.3333, 0.5, 0.2579], ["H", 0.5, 0.8333, 0.2579], ["H", 0.5, 0.3333, 0.2579], ["H", 0.6667, 0.6667, 0.2579], ["H", 0.8333, 0.0, 0.2579], ["H", 0.6667, 0.1667, 0.2579], ["H", 0.8333, 0.5, 0.2579], ["H", 0.0, 0.8333, 0.2579], ["H", 0.0, 0.3333, 0.2579], ["O", 0.9917, 0.067, 0.8913], ["La", 0.7661, 0.8979, 0.6647], ["O", 0.5397, 0.8485, 0.7902], ["O", 0.591, 0.1567, 0.8273], ["O", 0.4943, 0.5093, 0.6362], ["O", 0.7419, 0.0677, 0.9067], ["La", 0.0891, 0.0358, 0.8448], ["La", 0.556, 0.8795, 0.7375], ["O", 0.5139, 0.0089, 0.635], ["O", 0.2986, 0.2898, 0.8486], ["O", 0.925, 0.1333, 0.6899], ["O", 0.1384, 0.6974, 0.6869], ["O", 0.354, 0.3698, 0.6954], ["O", 0.7139, 0.9759, 0.8488], ["O", 0.8297, 0.5258, 0.6857], ["La", 0.5194, 0.6793, 0.925], ["O", 0.5346, 0.861, 0.6875], ["La", 0.9803, 0.2438, 0.9274], ["O", 0.1266, 0.2516, 0.746], ["Ga", 0.9489, 0.2008, 0.7278], ["O", 0.4952, 0.4992, 0.9656], ["Ga", 0.9385, 0.4811, 0.8034], ["O", 0.0996, 0.6408, 0.7879], ["O", 0.9919, 0.9986, 0.6367], ["O", 0.9247, 0.6225, 0.9137], ["O", 0.4066, 0.8204, 0.9104], ["O", 0.8147, 0.1628, 0.9655], ["La", 0.5664, 0.7278, 0.8304], ["O", 0.5023, 0.1296, 0.8944], ["O", 0.8275, 0.6486, 0.9638], ["O", 0.1522, 0.8288, 0.6364], ["La", 0.1724, 0.6669, 0.9283], ["Ga", 0.3977, 0.089, 0.7342], ["O", 0.3422, 0.1674, 0.9645], ["O", 0.4255, 0.23, 0.7621], ["La", 0.1968, 0.4826, 0.8533], ["O", 0.0467, 0.9393, 0.767], ["Ga", 0.9962, 0.6624, 0.6579], ["O", 0.8193, 0.1352, 0.6349], ["O", 0.8481, 0.7811, 0.8293], ["O", 0.8878, 0.3252, 0.78], ["La", 0.863, 0.6336, 0.8643], ["La", 0.9749, 0.8623, 0.9275], ["O", 0.9129, 0.8564, 0.7009], ["La", 0.3134, 0.859, 0.7954], ["La", 0.5642, 0.3908, 0.67], ["O", 0.4423, 0.5789, 0.8699], ["Ga", 0.8255, 0.4806, 0.9429], ["O", 0.5992, 0.1013, 0.7586], ["O", 0.3533, 0.6218, 0.7303], ["O", 0.3296, 0.8873, 0.7427], ["O", 0.5347, 0.1871, 0.7042], ["La", 0.586, 0.0939, 0.938], ["O", 0.3317, 0.6594, 0.9638], ["Ga", 0.3497, 0.3278, 0.949], ["O", 0.2259, 0.0273, 0.7103], ["La", 0.8025, 0.693, 0.7799], ["O", 0.7971, 0.329, 0.9176], ["La", 0.1215, 0.6065, 0.7332], ["La", 0.3573, 0.9272, 0.6708], ["O", 0.6604, 0.5365, 0.7379], ["O", 0.9904, 0.4918, 0.9639], ["O", 0.764, 0.4807, 0.7969], ["O", 0.1832, 0.3307, 0.964], ["O", 0.529, 0.5433, 0.7956], ["O", 0.9501, 0.4651, 0.8439], ["O", 0.6858, 0.3288, 0.6358], ["Ga", 0.0574, 0.8903, 0.7281], ["O", 0.3876, 0.3932, 0.9128], ["O", 0.2812, 0.0158, 0.8258], ["O", 0.1267, 0.4622, 0.8988], ["O", 0.665, 0.3365, 0.9652], ["O", 0.927, 0.3578, 0.7196], ["La", 0.7163, 0.3363, 0.7451], ["O", 0.9982, 0.0192, 0.9639], ["La", 0.7202, 0.2445, 0.8704], ["La", 0.3519, 0.9266, 0.8694], ["O", 0.3397, 0.6938, 0.6358], ["O", 0.004, 0.1337, 0.8098], ["O", 0.6574, 0.8303, 0.9631], ["O", 0.1656, 0.3417, 0.6392], ["O", 0.3412, 0.1698, 0.6393], ["La", 0.4873, 0.2922, 0.8137], ["O", 0.9527, 0.6913, 0.7379], ["O", 0.6178, 0.4224, 0.862], ["O", 0.8458, 0.676, 0.637], ["O", 0.6341, 0.6536, 0.6864], ["La", 0.3991, 0.4364, 0.7462], ["O", 0.1089, 0.8582, 0.8807], ["O", 0.158, 0.8331, 0.9624], ["O", 0.3283, 0.7285, 0.8385], ["Ga", 0.444, 0.4043, 0.8749], ["La", 0.3869, 0.593, 0.6747], ["La", 0.7468, 0.0955, 0.8001], ["O", 0.8415, 0.0436, 0.7534], ["Ga", 0.7911, 0.9592, 0.8834], ["O", 0.7503, 0.7768, 0.8965], ["La", 0.8672, 0.3132, 0.6671], ["Ga", 0.7891, 0.6525, 0.7072], ["O", 0.0021, 0.512, 0.6361], ["La", 0.1582, 0.1618, 0.6725], ["Ga", 0.0292, 0.0993, 0.7721]]}, "structure_after_r2scan": {"lattice_angstrom": [[9.228, 5.328, 0.0], [-9.228, 5.328, 0.0], [0.0, 0.0, 45.646]], "sites_fractional": [["Si", 0.0014, 0.5024, 0.5998], ["Si", 0.1659, 0.8336, 0.6007], ["Si", 0.0031, 0.9995, 0.6009], ["Si", 0.1656, 0.3347, 0.6035], ["Si", 0.3331, 0.6696, 0.6009], ["Si", 0.3364, 0.1675, 0.6029], ["Si", 0.4963, 0.4995, 0.601], ["Si", 0.6657, 0.8328, 0.5909], ["Si", 0.5034, 0.0048, 0.5999], ["Si", 0.672, 0.3328, 0.6002], ["Si", 0.8394, 0.6693, 0.6013], ["Si", 0.8285, 0.1599, 0.5998], ["C", 0.1675, 0.6682, 0.5864], ["C", 0.3333, 0.0007, 0.5872], ["C", 0.169, 0.1691, 0.5883], ["C", 0.3313, 0.5008, 0.5874], ["C", 0.4998, 0.8348, 0.5857], ["C", 0.5023, 0.3343, 0.5878], ["C", 0.6679, 0.6655, 0.5873], ["C", 0.8356, 0.9983, 0.5855], ["C", 0.6682, 0.1669, 0.5853], ["C", 0.835, 0.5023, 0.5863], ["C", 0.0013, 0.8345, 0.5863], ["C", 0.9984, 0.3316, 0.5879], ["Si", 0.1665, 0.6666, 0.5454], ["Si", 0.3329, 0.0006, 0.5459], ["Si", 0.1678, 0.1673, 0.5464], ["Si", 0.3317, 0.499, 0.546], ["Si", 0.4989, 0.8335, 0.5442], ["Si", 0.4995, 0.3327, 0.5461], ["Si", 0.6671, 0.6655, 0.5446], ["Si", 0.8346, 0.0004, 0.544], ["Si", 0.6669, 0.1673, 0.5449], ["Si", 0.834, 0.5006, 0.5454], ["Si", 0.0008, 0.8335, 0.5454], ["Si", 0.9999, 0.3333, 0.546], ["C", 0.1667, 0.5, 0.5315], ["C", 0.3333, 0.8333, 0.5315], ["C", 0.1667, 1.0, 0.5315], ["C", 0.3333, 0.3333, 0.5315], ["C", 0.5, 0.6667, 0.5315], ["C", 0.5, 0.1667, 0.5315], ["C", 0.6667, 0.5, 0.5315], ["C", 0.8333, 0.8333, 0.5315], ["C", 0.6667, 1.0, 0.5315], ["C", 0.8333, 0.3333, 0.5315], ["C", 0.0, 0.6667, 0.5315], ["C", 0.0, 0.1667, 0.5315], ["Si", 0.1667, 0.5, 0.49], ["Si", 0.3333, 0.8333, 0.49], ["Si", 0.1667, 1.0, 0.49], ["Si", 0.3333, 0.3333, 0.49], ["Si", 0.5, 0.6667, 0.49], ["Si", 0.5, 0.1667, 0.49], ["Si", 0.6667, 0.5, 0.49], ["Si", 0.8333, 0.8333, 0.49], ["Si", 0.6667, 1.0, 0.49], ["Si", 0.8333, 0.3333, 0.49], ["Si", 0.0, 0.6667, 0.49], ["Si", 0.0, 0.1667, 0.49], ["C", 0.1667, 0.6667, 0.4762], ["C", 0.3333, 0.0, 0.4762], ["C", 0.1667, 0.1667, 0.4762], ["C", 0.3333, 0.5, 0.4762], ["C", 0.5, 0.8333, 0.4762], ["C", 0.5, 0.3333, 0.4762], ["C", 0.6667, 0.6667, 0.4762], ["C", 0.8333, 0.0, 0.4762], ["C", 0.6667, 0.1667, 0.4762], ["C", 0.8333, 0.5, 0.4762], ["C", 0.0, 0.8333, 0.4762], ["C", 0.0, 0.3333, 0.4762], ["Si", 0.1667, 0.6667, 0.4349], ["Si", 0.3333, 0.0, 0.4349], ["Si", 0.1667, 0.1667, 0.4349], ["Si", 0.3333, 0.5, 0.4349], ["Si", 0.5, 0.8333, 0.4349], ["Si", 0.5, 0.3333, 0.4349], ["Si", 0.6667, 0.6667, 0.4349], ["Si", 0.8333, 0.0, 0.4349], ["Si", 0.6667, 0.1667, 0.4349], ["Si", 0.8333, 0.5, 0.4349], ["Si", 0.0, 0.8333, 0.4349], ["Si", 0.0, 0.3333, 0.4349], ["C", 1.0, 0.5, 0.4212], ["C", 0.1667, 0.8333, 0.4212], ["C", 0.0, 0.0, 0.4212], ["C", 0.1667, 0.3333, 0.4212], ["C", 0.3333, 0.6667, 0.4212], ["C", 0.3333, 0.1667, 0.4212], ["C", 0.5, 0.5, 0.4212], ["C", 0.6667, 0.8333, 0.4212], ["C", 0.5, 1.0, 0.4212], ["C", 0.6667, 0.3333, 0.4212], ["C", 0.8333, 0.6667, 0.4212], ["C", 0.8333, 0.1667, 0.4212], ["Si", 1.0, 0.5, 0.3797], ["Si", 0.1667, 0.8333, 0.3797], ["Si", 0.0, 0.0, 0.3797], ["Si", 0.1667, 0.3333, 0.3797], ["Si", 0.3333, 0.6667, 0.3797], ["Si", 0.3333, 0.1667, 0.3797], ["Si", 0.5, 0.5, 0.3797], ["Si", 0.6667, 0.8333, 0.3797], ["Si", 0.5, 1.0, 0.3797], ["Si", 0.6667, 0.3333, 0.3797], ["Si", 0.8333, 0.6667, 0.3797], ["Si", 0.8333, 0.1667, 0.3797], ["C", 0.1667, 0.6667, 0.3659], ["C", 0.3333, 0.0, 0.3659], ["C", 0.1667, 0.1667, 0.3659], ["C", 0.3333, 0.5, 0.3659], ["C", 0.5, 0.8333, 0.3659], ["C", 0.5, 0.3333, 0.3659], ["C", 0.6667, 0.6667, 0.3659], ["C", 0.8333, 0.0, 0.3659], ["C", 0.6667, 0.1667, 0.3659], ["C", 0.8333, 0.5, 0.3659], ["C", 0.0, 0.8333, 0.3659], ["C", 0.0, 0.3333, 0.3659], ["H", 0.1667, 0.6667, 0.3425], ["H", 0.3333, 0.0, 0.3425], ["H", 0.1667, 0.1667, 0.3425], ["H", 0.3333, 0.5, 0.3425], ["H", 0.5, 0.8333, 0.3425], ["H", 0.5, 0.3333, 0.3425], ["H", 0.6667, 0.6667, 0.3425], ["H", 0.8333, 0.0, 0.3425], ["H", 0.6667, 0.1667, 0.3425], ["H", 0.8333, 0.5, 0.3425], ["H", 0.0, 0.8333, 0.3425], ["H", 0.0, 0.3333, 0.3425], ["Si", 0.9976, 0.4966, 0.9998], ["Si", 0.1609, 0.8296, 0.9978], ["Si", 0.9989, 0.003, 0.9988], ["Si", 0.1696, 0.3321, 1.0], ["Si", 0.3297, 0.6621, 0.999], ["Si", 0.3341, 0.1662, 0.0003], ["Si", 0.501, 0.5027, 0.001], ["Si", 0.6681, 0.8341, 0.9981], ["Si", 0.4975, 0.9966, 0.0091], ["Si", 0.6643, 0.3361, 0.0006], ["Si", 0.8312, 0.6636, 0.9991], ["Si", 0.8315, 0.1635, 0.0002], ["C", 0.1647, 0.6656, 0.0128], ["C", 0.3294, 0.9967, 0.0132], ["C", 0.1675, 0.1654, 0.0139], ["C", 0.3328, 0.4999, 0.0143], ["C", 0.4985, 0.8298, 0.0135], ["C", 0.4986, 0.3335, 0.0144], ["C", 0.6675, 0.6683, 0.0134], ["C", 0.8316, 0.9989, 0.0138], ["C", 0.6645, 0.1668, 0.0141], ["C", 0.8328, 0.4986, 0.0141], ["C", 0.998, 0.8335, 0.0126], ["C", 0.0005, 0.3313, 0.0131], ["Si", 0.1656, 0.666, 0.0544], ["Si", 0.3314, 0.9992, 0.0558], ["Si", 0.1667, 0.1668, 0.0549], ["Si", 0.3326, 0.4996, 0.0551], ["Si", 0.4999, 0.8317, 0.0557], ["Si", 0.4996, 0.334, 0.0553], ["Si", 0.6676, 0.6675, 0.0547], ["Si", 0.8335, 0.9992, 0.0547], ["Si", 0.667, 0.1674, 0.0561], ["Si", 0.8333, 0.5004, 0.055], ["Si", 0.9991, 0.8328, 0.0542], ["Si", 0.0009, 0.3329, 0.0547], ["C", 0.1667, 0.5, 0.0688], ["C", 0.3333, 0.8333, 0.0688], ["C", 0.1667, 1.0, 0.0688], ["C", 0.3333, 0.3333, 0.0688], ["C", 0.5, 0.6667, 0.0688], ["C", 0.5, 0.1667, 0.0688], ["C", 0.6667, 0.5, 0.0688], ["C", 0.8333, 0.8333, 0.0688], ["C", 0.6667, 1.0, 0.0688], ["C", 0.8333, 0.3333, 0.0688], ["C", 0.0, 0.6667, 0.0688], ["C", 0.0, 0.1667, 0.0688], ["Si", 0.1667, 0.5, 0.1103], ["Si", 0.3333, 0.8333, 0.1103], ["Si", 0.1667, 1.0, 0.1103], ["Si", 0.3333, 0.3333, 0.1103], ["Si", 0.5, 0.6667, 0.1103], ["Si", 0.5, 0.1667, 0.1103], ["Si", 0.6667, 0.5, 0.1103], ["Si", 0.8333, 0.8333, 0.1103], ["Si", 0.6667, 1.0, 0.1103], ["Si", 0.8333, 0.3333, 0.1103], ["Si", 0.0, 0.6667, 0.1103], ["Si", 0.0, 0.1667, 0.1103], ["C", 0.1667, 0.6667, 0.1241], ["C", 0.3333, 0.0, 0.1241], ["C", 0.1667, 0.1667, 0.1241], ["C", 0.3333, 0.5, 0.1241], ["C", 0.5, 0.8333, 0.1241], ["C", 0.5, 0.3333, 0.1241], ["C", 0.6667, 0.6667, 0.1241], ["C", 0.8333, 0.0, 0.1241], ["C", 0.6667, 0.1667, 0.1241], ["C", 0.8333, 0.5, 0.1241], ["C", 0.0, 0.8333, 0.1241], ["C", 0.0, 0.3333, 0.1241], ["Si", 0.1667, 0.6667, 0.1655], ["Si", 0.3333, 0.0, 0.1655], ["Si", 0.1667, 0.1667, 0.1655], ["Si", 0.3333, 0.5, 0.1655], ["Si", 0.5, 0.8333, 0.1655], ["Si", 0.5, 0.3333, 0.1655], ["Si", 0.6667, 0.6667, 0.1655], ["Si", 0.8333, 0.0, 0.1655], ["Si", 0.6667, 0.1667, 0.1655], ["Si", 0.8333, 0.5, 0.1655], ["Si", 0.0, 0.8333, 0.1655], ["Si", 0.0, 0.3333, 0.1655], ["C", 1.0, 0.5, 0.1792], ["C", 0.1667, 0.8333, 0.1792], ["C", 0.0, 0.0, 0.1792], ["C", 0.1667, 0.3333, 0.1792], ["C", 0.3333, 0.6667, 0.1792], ["C", 0.3333, 0.1667, 0.1792], ["C", 0.5, 0.5, 0.1792], ["C", 0.6667, 0.8333, 0.1792], ["C", 0.5, 1.0, 0.1792], ["C", 0.6667, 0.3333, 0.1792], ["C", 0.8333, 0.6667, 0.1792], ["C", 0.8333, 0.1667, 0.1792], ["Si", 1.0, 0.5, 0.2206], ["Si", 0.1667, 0.8333, 0.2206], ["Si", 0.0, 0.0, 0.2206], ["Si", 0.1667, 0.3333, 0.2206], ["Si", 0.3333, 0.6667, 0.2206], ["Si", 0.3333, 0.1667, 0.2206], ["Si", 0.5, 0.5, 0.2206], ["Si", 0.6667, 0.8333, 0.2206], ["Si", 0.5, 1.0, 0.2206], ["Si", 0.6667, 0.3333, 0.2206], ["Si", 0.8333, 0.6667, 0.2206], ["Si", 0.8333, 0.1667, 0.2206], ["C", 0.1667, 0.6667, 0.2345], ["C", 0.3333, 0.0, 0.2345], ["C", 0.1667, 0.1667, 0.2345], ["C", 0.3333, 0.5, 0.2345], ["C", 0.5, 0.8333, 0.2345], ["C", 0.5, 0.3333, 0.2345], ["C", 0.6667, 0.6667, 0.2345], ["C", 0.8333, 0.0, 0.2345], ["C", 0.6667, 0.1667, 0.2345], ["C", 0.8333, 0.5, 0.2345], ["C", 0.0, 0.8333, 0.2345], ["C", 0.0, 0.3333, 0.2345], ["H", 0.1667, 0.6667, 0.2579], ["H", 0.3333, 0.0, 0.2579], ["H", 0.1667, 0.1667, 0.2579], ["H", 0.3333, 0.5, 0.2579], ["H", 0.5, 0.8333, 0.2579], ["H", 0.5, 0.3333, 0.2579], ["H", 0.6667, 0.6667, 0.2579], ["H", 0.8333, 0.0, 0.2579], ["H", 0.6667, 0.1667, 0.2579], ["H", 0.8333, 0.5, 0.2579], ["H", 0.0, 0.8333, 0.2579], ["H", 0.0, 0.3333, 0.2579], ["O", 0.996, 0.068, 0.8916], ["La", 0.7752, 0.8948, 0.666], ["O", 0.5517, 0.8497, 0.7901], ["O", 0.5991, 0.1578, 0.8268], ["O", 0.4981, 0.5099, 0.6363], ["O", 0.7439, 0.0679, 0.906], ["La", 0.0933, 0.0368, 0.8447], ["La", 0.5618, 0.8723, 0.7375], ["O", 0.5116, 0.0082, 0.6346], ["O", 0.3037, 0.2926, 0.848], ["O", 0.9269, 0.1251, 0.6899], ["O", 0.1414, 0.6907, 0.687], ["O", 0.3578, 0.3677, 0.6949], ["O", 0.7269, 0.9786, 0.8479], ["O", 0.8321, 0.5213, 0.6853], ["La", 0.5199, 0.679, 0.9248], ["O", 0.5433, 0.8598, 0.687], ["La", 0.9829, 0.2422, 0.9275], ["O", 0.1303, 0.2456, 0.7451], ["Ga", 0.9516, 0.1957, 0.7277], ["O", 0.4962, 0.4994, 0.9652], ["Ga", 0.9467, 0.4789, 0.8025], ["O", 0.1106, 0.6382, 0.7876], ["O", 0.9926, 0.9968, 0.6363], ["O", 0.9243, 0.6185, 0.9135], ["O", 0.4088, 0.8213, 0.911], ["O", 0.814, 0.1614, 0.9654], ["La", 0.5743, 0.7278, 0.8306], ["O", 0.5105, 0.1319, 0.8944], ["O", 0.8285, 0.6482, 0.9635], ["O", 0.1548, 0.8275, 0.6366], ["La", 0.1719, 0.6646, 0.9283], ["Ga", 0.4081, 0.0863, 0.7343], ["O", 0.3447, 0.1669, 0.9644], ["O", 0.4307, 0.2254, 0.7621], ["La", 0.203, 0.4828, 0.8533], ["O", 0.053, 0.9339, 0.7665], ["Ga", 0.9988, 0.6603, 0.6582], ["O", 0.8151, 0.1269, 0.6346], ["O", 0.8543, 0.7783, 0.8291], ["O", 0.9, 0.3268, 0.7781], ["La", 0.8696, 0.6316, 0.8637], ["La", 0.9751, 0.8596, 0.9274], ["O", 0.9253, 0.8523, 0.6998], ["La", 0.3211, 0.8599, 0.7954], ["La", 0.5685, 0.3881, 0.67], ["O", 0.4497, 0.5801, 0.8704], ["Ga", 0.8253, 0.4782, 0.9427], ["O", 0.6063, 0.1004, 0.7572], ["O", 0.358, 0.6158, 0.7298], ["O", 0.3366, 0.883, 0.7421], ["O", 0.5404, 0.1873, 0.7036], ["La", 0.5894, 0.0963, 0.9372], ["O", 0.3322, 0.6595, 0.9637], ["Ga", 0.3517, 0.3277, 0.949], ["O", 0.2346, 0.0235, 0.7099], ["La", 0.8051, 0.6905, 0.7797], ["O", 0.7988, 0.3255, 0.9179], ["La", 0.127, 0.6001, 0.7338], ["La", 0.3603, 0.9217, 0.6711], ["O", 0.6624, 0.5333, 0.7375], ["O", 0.9905, 0.4904, 0.9637], ["O", 0.7729, 0.4794, 0.7961], ["O", 0.1845, 0.3299, 0.9638], ["O", 0.5345, 0.5405, 0.7953], ["O", 0.9545, 0.4599, 0.843], ["O", 0.6885, 0.3278, 0.6354], ["Ga", 0.0666, 0.8849, 0.7279], ["O", 0.3894, 0.388, 0.9124], ["O", 0.2839, 0.0136, 0.826], ["O", 0.1291, 0.4602, 0.899], ["O", 0.6643, 0.3355, 0.965], ["O", 0.934, 0.354, 0.7182], ["La", 0.7247, 0.3385, 0.7444], ["O", 0.9991, 0.018, 0.9636], ["La", 0.7292, 0.2452, 0.8697], ["La", 0.3558, 0.9267, 0.8698], ["O", 0.3449, 0.6938, 0.6358], ["O", 0.0098, 0.1309, 0.8088], ["O", 0.6563, 0.833, 0.963], ["O", 0.1626, 0.3376, 0.6395], ["O", 0.3423, 0.1697, 0.639], ["La", 0.4941, 0.2932, 0.8137], ["O", 0.9546, 0.6848, 0.7376], ["O", 0.6229, 0.423, 0.8617], ["O", 0.8483, 0.6759, 0.637], ["O", 0.6417, 0.6538, 0.6867], ["La", 0.4009, 0.4286, 0.7463], ["O", 0.1128, 0.8544, 0.8814], ["O", 0.1607, 0.8336, 0.9622], ["O", 0.3358, 0.73, 0.8385], ["Ga", 0.4491, 0.4039, 0.8749], ["La", 0.3922, 0.5917, 0.6749], ["La", 0.7545, 0.0968, 0.7994], ["O", 0.8457, 0.0356, 0.7528], ["Ga", 0.7959, 0.9598, 0.8833], ["O", 0.7521, 0.7775, 0.8967], ["La", 0.8707, 0.3094, 0.6663], ["Ga", 0.7954, 0.6492, 0.7074], ["O", 0.0029, 0.5107, 0.6358], ["La", 0.1631, 0.1585, 0.6726], ["Ga", 0.034, 0.0928, 0.7714]]}, "definitions": "The barrier for holes is the channel's valence edge less the insulator's, and that for electrons is the insulator's conduction edge less the channel's. By our own rule, the glass's valence edge passes over one filled level for every 20 anions, which in oxides usually puts it 0.2 to 0.7 eV under the highest, and with nitrogen can put it further. Its conduction edge passes over up to as many empty levels that are spread over fewer than ten atoms.", "run_times": ["r²SCAN and HSE06 on the channel's crystal (8 atoms): 8 s on 16 vCPUs (Intel Xeon).", "melt, quench and vibrations of the glass with PET-MAD, 6 runs (100 atoms): 1,603 to 2,159 s each on 4 vCPUs (AMD EPYC).", "r²SCAN relaxation of the glass in the DFT code, 6 runs (100 atoms): 119 to 457 s each on 16 vCPUs (AMD EPYC, Intel Xeon).", "levels of the glass in the DFT code, once with HSE06 and twice with dielectric-dependent PBE0, 6 runs (100 atoms): 349 to 1,596 s each on 16 vCPUs (AMD EPYC, Intel Xeon).", "melt and quench of the insulator on the channel with PET-MAD, 10 runs (270 atoms): 560 to 1,068 s each on 16 vCPUs (AMD EPYC, Intel Xeon).", "r²SCAN relaxation of the stack in the DFT code, 10 runs (366 atoms): 232 to 871 s each on 16 vCPUs (Intel Xeon)."]}